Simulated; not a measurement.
{"material": "amorphous Al₆₀Si₃₂Y₈ oxide", "family": "silicate glasses and oxynitrides", "design": {"base": "Al", "second": "Si", "second_percent": 32, "third": "Y", "third_percent": 8, "fourth": null, "fourth_percent": 0, "nitrogen": 0}, "nominal_atomic_percent": {"Al": 22.56, "O": 62.41, "Si": 12.03, "Y": 3.01}, "method": "One cell of this glass, which learned potentials quenched from the melt and DFT then relaxed. One cell's values scatter about the glass's. Springs kept the hot anions from pairing. So fast a quench leaves more disorder than a real glass has, and the composition may really crystallise or unmix. VASP then calculated the cells in r²SCAN+rVV10 at one k-point, without spin. A cell counts as relaxed if no force is over 0.15 eV/Å. A learned potential proposes how the ions follow a strain or a field, and directions in which it slides are pinned. That can leave one cell's modulus a fifth too high. The moduli are Voigt's averages, an upper bound. Neighbours are counted within 1.32 times the cation's usual distance to its three nearest anions, and their means are over the cations. The mean bond length averages each kind of bond's median. The formation energy is from the elements' crystals and molecules, whose runs had their own cutoff and k-meshes, with no correction. The electrons' responses are plain r²SCAN's. The spectrum is of independent electrons on a finer mesh, with the empty bands raised by HSE06's shift. Tauc's line is fitted where α is 30,000 to 200,000 per cm, and no gap is given where it ends well below the cells' lowest transitions. The index is at 633 nm, from ε∞ in a finite field, with that spectrum's dispersion.", "check_against_measurements": {"summary": "Against measurements on dense films and bulk glasses of oxides and oxynitrides, this method's mean error, and its root-mean-square error in a change, were: density 1% low and 5% (45 cases); Young's modulus 18% low and 21% (29 cases); index 1% high and 3% (34 cases); dielectric constant κ 3% low and 37% (76 cases); Tauc gap 13% low and 23% (31 cases, and 1 with no value). Over amorphous materials of all sorts, they were 1% high and 2% for 50 bond lengths, and 1% high and 13% for 53 coordination numbers. No formation energy or thermal conductivity was compared.", "properties": {"density": {"bar": "met", "least_change_taken_as_resolved": "12%"}, "Young's modulus": {"bar": "missed, with an error in a change of 21% (23% among films), against a bar of 11% and 64% for predicting no change", "least_change_taken_as_resolved": "26%"}, "refractive index": {"bar": "missed, with an error in a change of 4.1% among films, against a bar of 3.5% and 19% for predicting no change", "least_change_taken_as_resolved": "7%"}, "dielectric constant κ": {"bar": "missed, with an error in a change of 37% (45% among films), against a bar of 15% and 90% for predicting no change", "least_change_taken_as_resolved": "45%"}, "Tauc gap": {"bar": "missed, with an error in a change of 23%, against a bar of 9% and 39% for predicting no change", "least_change_taken_as_resolved": "26%"}, "mean bond length": {"bar": "missed, with an error in a change of 2.7% among films, against a bar of 2% and 22% for predicting no change", "least_change_taken_as_resolved": "4%"}, "mean coordination number": {"bar": "missed, with an error in a change of 13% (15% among films), against a bar of 10% and 69% for predicting no change", "least_change_taken_as_resolved": "17%"}}}, "atoms_in_the_cell": {"Al": 23, "O": 63, "Si": 12, "Y": 3}, "density_g_per_cm3": 3.127, "youngs_modulus_gpa": 121.58, "mean_coordination": 4.632, "mean_bond_length_angstrom": 1.837, "formation_energy_ev_per_atom": -3.182, "bulk_modulus_gpa": 82.581, "shear_modulus_gpa": 48.453, "failures": [], "structure_from_the_learned_potential": {"cubic_cell_side_angstrom": 10.602, "positions_angstrom": {"Al": [[2.035, 2.95, 3.701], [5.675, 5.41, 6.281], [9.974, 0.81, 8.018], [7.98, 10.044, 10.183], [8.691, 4.742, 5.01], [5.119, 3.958, 3.484], [4.33, 2.906, 1.238], [0.232, 4.906, 10.375], [5.156, 6.887, 3.549], [1.716, 7.322, 10.094], [0.142, 3.402, 6.162], [8.573, 0.36, 2.464], [5.523, 8.393, 6.128], [0.135, 5.978, 7.436], [8.005, 1.6, 5.519], [1.856, 1.077, 5.732], [4.441, 5.89, 0.718], [3.355, 4.123, 6.485], [7.783, 5.719, 2.489], [4.59, 3.435, 8.893], [7.736, 8.387, 2.24], [7.312, 6.954, 10.31], [7.52, 2.833, 2.504]], "O": [[10.532, 9.791, 7.668], [10.293, 5.17, 5.852], [7.493, 5.522, 6.129], [6.257, 1.549, 5.646], [0.741, 8.59, 0.13], [0.145, 5.684, 1.286], [7.506, 8.488, 9.553], [1.501, 3.676, 10.301], [8.748, 0.035, 5.756], [9.542, 3.747, 10.186], [1.774, 0.36, 0.819], [7.652, 5.45, 9.543], [9.198, 6.876, 7.622], [5.761, 2.789, 2.264], [6.615, 0.305, 9.533], [9.39, 0.356, 9.747], [3.446, 3.361, 2.748], [7.081, 2.88, 9.824], [3.714, 9.711, 10.191], [4.472, 4.256, 10.585], [4.07, 0.193, 2.038], [5.221, 9.699, 4.844], [7.628, 9.864, 1.325], [6.276, 7.181, 7.53], [8.237, 7.019, 1.233], [2.949, 3.15, 8.086], [7.616, 8.204, 5.806], [9.045, 3.084, 5.497], [1.842, 1.236, 3.936], [10.158, 8.441, 5.353], [4.695, 4.26, 5.176], [3.681, 0.934, 5.849], [0.517, 4.063, 7.837], [1.72, 9.864, 5.691], [1.229, 7.6, 7.101], [2.002, 3.332, 5.483], [5.563, 7.036, 0.075], [0.378, 1.641, 6.532], [3.883, 8.215, 6.887], [1.641, 8.835, 2.498], [5.695, 9.954, 7.167], [7.706, 4.355, 1.33], [7.193, 4.358, 3.727], [4.848, 4.672, 7.626], [0.621, 6.188, 9.264], [3.704, 7.803, 3.25], [0.612, 3.766, 3.078], [7.957, 1.51, 3.687], [6.81, 7.195, 3.137], [8.571, 1.866, 1.427], [10.213, 10.466, 1.866], [5.259, 6.809, 5.256], [8.228, 1.617, 7.706], [2.758, 6.75, 0.995], [8.494, 9.326, 3.529], [2.627, 5.701, 6.737], [9.336, 5.605, 3.462], [4.9, 5.505, 2.465], [3.828, 1.8, 0.008], [1.457, 6.308, 3.363], [0.738, 1.682, 8.958], [5.462, 2.122, 8.139], [3.075, 7.209, 9.007]], "Si": [[8.756, 9.201, 5.131], [2.829, 7.145, 7.394], [0.871, 9.666, 1.291], [7.791, 6.97, 6.94], [6.898, 1.671, 8.701], [3.449, 0.318, 0.569], [7.971, 4.102, 10.325], [2.345, 7.342, 2.505], [5.223, 0.398, 5.985], [0.595, 9.016, 6.475], [1.471, 3.097, 8.776], [0.251, 5.316, 2.833]], "Y": [[5.251, 8.846, 9.056], [10.472, 1.765, 0.425], [3.276, 10.074, 3.846]]}}, "structure_relaxed_by_dft": {"cubic_cell_side_angstrom": 10.583, "positions_angstrom": {"Al": [[2.023, 2.945, 3.696], [5.668, 5.423, 6.303], [9.958, 0.805, 8.004], [7.962, 10.022, 10.155], [8.678, 4.735, 5.002], [5.113, 3.949, 3.488], [4.314, 2.895, 1.24], [0.226, 4.9, 10.35], [5.148, 6.874, 3.548], [1.726, 7.312, 10.072], [0.147, 3.399, 6.151], [8.545, 0.362, 2.459], [5.527, 8.39, 6.113], [0.143, 5.971, 7.421], [7.996, 1.604, 5.515], [1.856, 1.073, 5.725], [4.435, 5.878, 0.721], [3.371, 4.098, 6.476], [7.767, 5.707, 2.483], [4.583, 3.41, 8.893], [7.724, 8.37, 2.234], [7.305, 6.947, 10.286], [7.5, 2.83, 2.504]], "O": [[10.522, 9.767, 7.659], [10.285, 5.164, 5.837], [7.488, 5.513, 6.114], [6.248, 1.568, 5.627], [0.739, 8.572, 0.123], [0.135, 5.674, 1.281], [7.5, 8.47, 9.513], [1.49, 3.666, 10.295], [8.735, 0.039, 5.755], [9.515, 3.74, 10.158], [1.762, 0.366, 0.821], [7.635, 5.448, 9.508], [9.193, 6.868, 7.618], [5.744, 2.776, 2.267], [6.592, 0.305, 9.529], [9.366, 0.362, 9.725], [3.433, 3.357, 2.748], [7.032, 2.888, 9.79], [3.681, 9.684, 10.16], [4.461, 4.251, 10.573], [4.071, 0.203, 2.017], [5.222, 9.699, 4.836], [7.612, 9.842, 1.315], [6.256, 7.139, 7.518], [8.23, 7.006, 1.227], [2.946, 3.145, 8.076], [7.596, 8.198, 5.814], [9.032, 3.082, 5.497], [1.838, 1.231, 3.926], [10.139, 8.42, 5.34], [4.701, 4.255, 5.178], [3.674, 0.945, 5.855], [0.517, 4.056, 7.827], [1.728, 9.842, 5.678], [1.239, 7.574, 7.074], [2.003, 3.32, 5.477], [5.562, 7.028, 0.09], [0.38, 1.638, 6.525], [3.888, 8.216, 6.877], [1.63, 8.817, 2.495], [5.703, 9.944, 7.159], [7.675, 4.353, 1.32], [7.186, 4.347, 3.716], [4.857, 4.646, 7.633], [0.633, 6.177, 9.242], [3.707, 7.799, 3.24], [0.596, 3.752, 3.073], [7.947, 1.51, 3.683], [6.799, 7.177, 3.129], [8.545, 1.869, 1.419], [10.185, 10.45, 1.868], [5.257, 6.804, 5.25], [8.204, 1.612, 7.688], [2.758, 6.738, 0.993], [8.46, 9.312, 3.527], [2.654, 5.682, 6.716], [9.315, 5.606, 3.461], [4.888, 5.494, 2.466], [3.812, 1.807, 10.57], [1.459, 6.292, 3.366], [0.741, 1.668, 8.949], [5.427, 2.088, 8.109], [3.086, 7.187, 8.988]], "Si": [[8.737, 9.187, 5.126], [2.841, 7.127, 7.372], [0.858, 9.648, 1.286], [7.783, 6.952, 6.94], [6.869, 1.66, 8.678], [3.433, 0.322, 0.55], [7.942, 4.096, 10.296], [2.345, 7.329, 2.503], [5.219, 0.415, 5.986], [0.603, 8.992, 6.461], [1.471, 3.084, 8.764], [0.245, 5.31, 2.829]], "Y": [[5.224, 8.82, 9.035], [10.452, 1.77, 0.429], [3.279, 10.067, 3.831]]}}, "run_times": ["melt and quench on the learned potential PET-MAD-S 1.6 (with VASP's single points, to correct its pressure), 6 runs (96 to 101 atoms): 4,773 to 7,617 s each on 4 vCPUs (AMD EPYC).", "r²SCAN+rVV10 relaxation in VASP, 6 runs (96 to 101 atoms): 273 to 449 s each on 16 vCPUs (AMD EPYC, Intel Xeon).", "r²SCAN response to a field in VASP, 4 runs (96 to 101 atoms): 503 to 1,312 s each on 16 vCPUs (AMD EPYC, Intel Xeon).", "r²SCAN+rVV10 force constants in VASP, 4 runs (96 to 101 atoms): 368 to 508 s each on 16 vCPUs (AMD EPYC, Intel Xeon).", "r²SCAN+rVV10 elastic constants in VASP, 6 runs (96 to 101 atoms): 728 to 1,159 s each on 16 vCPUs (AMD EPYC, Intel Xeon).", "HSE06 levels in VASP, 4 runs (96 to 101 atoms): 94 to 185 s each on 16 vCPUs (AMD EPYC, Intel Xeon).", "r²SCAN optical spectrum in VASP, 4 runs (96 to 101 atoms): 373 to 647 s each on 16 vCPUs (AMD EPYC, Intel Xeon)."]}